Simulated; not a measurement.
{"formula": "InGa2", "space_group": "P6_3/mmc", "property": "Bader charges", "method": {"name": "r²SCAN, with Bader's analysis of the density", "program": "our DFT code", "known_error": "In our tests on over 100 crystals, our DFT code's and VASP's mean charges of an element differed by 0.01 e in the median, and by about 0.3 e at most, in perchlorates, where our DFT code's match a calculation with all the electrons."}, "notes": ["A Bader charge is not an oxidation state: in a salt it's usually smaller, and in an alloy it also counts how the atoms share the space.", "Our own script averages the atoms' charges, and gives any maximum of the density on a bond between two like atoms of a non-metal or metalloid to those atoms.", "Electrons between the atoms, as in an electride, count as an atom's unless the density has a maximum there."], "structure": {"cell": {"a": 5.898, "c": 8.378}, "sites": [["In", "4f", "1/3", "2/3", 0.0666], ["Ga", "2a", 0, 0, 0], ["Ga", "6h", 0.8262, 0.6524, 0.25]], "relaxed_in": "r²SCAN", "starting_structure": "a calculated one from the Alexandria database"}, "values": {"mean_charges_e": {"In": 0.21, "Ga": -0.11}, "mean_basin_volumes_Å3": {"In": 23.9, "Ga": 19.6}}, "ground_state": {"method": "r²SCAN", "program": "our DFT code", "energy_above_hull_meV_per_atom": 120, "magnetic_order": "none"}, "notes_on_the_results": {"notes": ["The remaining notes are on the crystal's structure and ground state.", "Another structure of this formula, one from Alexandria in space group C2/m, lies 58 meV per atom below the crystal."]}, "run_times": {"this_property": ["Our DFT code, r²SCAN single point with Bader charges (12 atoms, 486 k-points): 49 s on 4 vCPUs (Intel Xeon)."]}}